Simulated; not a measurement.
{"formula": "BeCdSn2As4", "space_group": "I-4", "property": "point defect", "of": {"defect": "Li on Cd's site"}, "method": {"name": "r²SCAN+rVV10 supercell at one k-point, searched from several starting structures in PBEsol, corrected for its size, and set against HSE06's band edges", "program": "VASP 6.6.1, with our DFT code for the band edges and the permittivity, and pydefect 0.10.1 for the correction", "known_error": "Twenty-four acceptors' levels were 0.26 eV from measured ones on average, and mostly too deep; formation energies were 0.5 eV off for Schottky and Frenkel pairs, nearly all in halides, and a like calculation of neutral oxygen vacancies was 0.8 eV off."}, "notes": ["Charges from +1 to −1 were calculated, in a supercell of 48 atoms whose images lie 10.9 Å apart. There, at one mean-value k-point, away from Γ, VASP relaxed eight defect structures with PBEsol, and then, with r²SCAN+rVV10, the best at each charge that the defect held. A relaxation stops, often at its first step in the second functional, once it is predicted to gain under 4 meV more in the first or 8 meV in the second, and that gain is counted. One that runs out of steps may have up to 50 meV left. The size correction (after Kumagai and Oba) uses a static permittivity of 13.9 to 14.1 by axis, from our DFT code's perturbation theory with r²SCAN. That functional gives this crystal a direct gap of only 0.51 eV, so the permittivity is a rough one, from a coarse k-mesh that avoids the points of high symmetry.", "Only the nearest neighbours are listed, so longer bonds may be left out.", "The remaining notes are on the crystal's structure and ground state.", "With spin–orbit coupling a gap in r²SCAN+rVV10 is usually too narrow, so it needn't be nearer the real one than the gap without."], "caution": "The crystal's structure or ground state is in some doubt; see the notes after the results.", "structure": {"cell": {"a": 5.817, "c": 11.733}, "sites": [["Be", "2a", 0, 0, 0], ["Cd", "2c", 0, 0.5, 0.25], ["Sn", "2b", 0, 0, 0.5], ["Sn", "2d", 0, 0.5, 0.75], ["As", "8g", 0.2238, 0.2248, 0.8854]], "relaxed_in": "r²SCAN+rVV10", "starting_structure": "a calculated one from the Open Quantum Materials Database"}, "values": {"host_band_gap_eV": 0.83, "stable_charges": [0, -1], "transition_levels": [{"charges": "0/-1", "above_valence_band_eV": 0.02, "below_conduction_band_eV": 0.81, "kind": "shallow acceptor"}], "formation_energy_with_fermi_level_at_valence_band_top_eV": {"0": 0.68, "-1": 0.7}, "formation_energy_with_fermi_level_in_mid_gap_eV": 0.28, "growth_for_these_energies": {"favours_the_defect": "most", "chemical_potentials_from_elements_at_0_K_eV": {"Li": -1.18, "Cd": -0.51}, "in_equilibrium_with": ["the phases into which the crystal would decompose, in its place", "solid CdSnAs₂ from the Materials Project", "solid SnAs₃ (structure by analogy)", "solid LiCdAs from the Materials Project", "solid LiSn₂As₂ from our own calculations"]}}, "ground_state": {"method": "r²SCAN+rVV10", "program": "our DFT code", "energy_above_hull_meV_per_atom": 22, "magnetic_order": "none"}, "notes_on_the_results": {"notes": ["Aligned by the mean electrostatic potential, HSE06's valence-band top lies 0.17 eV below r²SCAN+rVV10's, and its conduction-band bottom 0.19 eV above r²SCAN+rVV10's, whose gap is 0.48 eV with the supercell's settings. These values leave out spin–orbit coupling, which narrows the ground state's gap by 0.10 eV. Unless it is said below, a deep level stays put while those edges move, so its depth changes by that edge's shift.", "The level (0/−1) is shallow: no deeper state of its hole was found by a search that began in PBEsol, and a hydrogen-like model with a calculated band mass of 0.32 free-electron masses binds it by roughly 0.022 eV.", "At a charge of −1, it has 4 As at 2.49 Å, where Cd had 4 As at 2.61 Å.", "These energies put the crystal 22 meV per atom above its competing phases of other formulas, which is within the functional's error, so it is taken as level with them, which narrows the chemical potentials' range or fixes them.", "With the Fermi level less than 0.14 eV below the conduction-band bottom its energy is below zero, so it would form until it had pushed the Fermi level back.", "The remaining notes are on the crystal's structure and ground state.", "In r²SCAN+rVV10, a gap as narrow as this crystal's is often half the real one, or less."]}, "run_times": {"this_property": ["Our DFT code, r²SCAN single point, 2 runs (8 atoms): 9 s (4×4×4 k-mesh) and 15 s (200 k-points) on 4 vCPUs (AMD EPYC).", "Our DFT code, r²SCAN single point with band energies, 2 runs (8 atoms, 128 k-points): 10 s (bands at 3 k-points) and 24 s (bands at 97 k-points) on 4 vCPUs (AMD EPYC).", "Our DFT code, HSE06 single point with band energies (8 atoms, 75 k-points, bands at 1 k-point): 44 s on 16 vCPUs (AMD EPYC).", "Our DFT code, r²SCAN single point with band energies (8 atoms, 5×5×5 k-mesh, bands at 4 k-points): 15 s on 4 vCPUs (AMD EPYC).", "Our DFT code, r²SCAN DFPT permittivity and Born charges with their ground state (8 atoms, 4×4×4 k-mesh): 3.2 min on 16 vCPUs (AMD EPYC).", "Our DFT code, r²SCAN DFPT Γ-point phonons with their ground state (8 atoms, 4×4×4 k-mesh): 11 min on 16 vCPUs (AMD EPYC).", "pydefect, finite-size charge corrections, 7 runs: 2 to 3 s each on 4 vCPUs (AMD EPYC), summing to 15 s.", "Its runs, timed or not, include those on the perfect crystal, and any on an element, but not those behind its hull of competing phases."]}}